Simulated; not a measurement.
{"formula": "AcTcO4F2", "space_group": "P1", "property": "electric field gradients and quadrupole couplings", "method": {"name": "r²SCAN", "program": "dft", "known_error": "In our tests on 74 crystals, 83 quadrupole couplings of various elements lay typically 10% from the measured ones, and within 25% four times in five, though small ones can be far off."}, "notes": ["The gradients are for atoms at rest. Vzz is the tensor's principal value of largest size. A coupling is the size of eQVzz/h, for the isotope's tabulated quadrupole moment Q (Stone, IAEA, INDC(NDS)-0833, 2021). A site's number counts its element's sites in the structure's order.", "We haven't compared a gradient at Ac with measurement, so the known error doesn't cover it.", "The values leave out spin–orbit coupling.", "The remaining notes are on the crystal's structure and ground state.", "The gap in r²SCAN is typically 20 to 30% too narrow, by our tests."], "caution": "Some of these results are doubtful; see the notes after them.", "values": {"sites": {"Ac": {"Vzz_1e21_V_per_m2": 38.2, "asymmetry": 0.95}, "Tc": {"Vzz_1e21_V_per_m2": 2.47, "asymmetry": 0.8, "isotope": "99Tc", "quadrupole_coupling_size_MHz": 7.7, "highest_NQR_line_MHz": 1.21}, "O1": {"Vzz_1e21_V_per_m2": 3.9, "asymmetry": 0.17, "Vzz_axis": "towards a neighbouring Tc", "isotope": "17O", "quadrupole_coupling_size_MHz": 2.41, "highest_NQR_line_MHz": 0.72}, "O2": {"Vzz_1e21_V_per_m2": 3.67, "asymmetry": 0.28, "Vzz_axis": "towards a neighbouring Tc", "isotope": "17O", "quadrupole_coupling_size_MHz": 2.27, "highest_NQR_line_MHz": 0.671}, "O3": {"Vzz_1e21_V_per_m2": 3.61, "asymmetry": 0.25, "Vzz_axis": "towards a neighbouring Tc", "isotope": "17O", "quadrupole_coupling_size_MHz": 2.24, "highest_NQR_line_MHz": 0.663}, "O4": {"Vzz_1e21_V_per_m2": 3.84, "asymmetry": 0.13, "Vzz_axis": "towards a neighbouring Tc", "isotope": "17O", "quadrupole_coupling_size_MHz": 2.38, "highest_NQR_line_MHz": 0.711}, "F1": {"Vzz_1e21_V_per_m2": -2.34, "asymmetry": 0.91}, "F2": {"Vzz_1e21_V_per_m2": 2.49, "asymmetry": 0.36}}}, "structure": {"cell": {"a": 4.712, "b": 4.741, "c": 6.737, "alpha": 73.74, "beta": 85.46, "gamma": 73.84}, "sites": [["Ac", "1a", 0, 0, 0], ["Tc", "1a", 0.4488, 0.3254, 0.493], ["O", "1a", 0.194, 0.6573, 0.377], ["O", "1a", 0.2642, 0.0647, 0.6231], ["O", "1a", 0.6595, 0.3813, 0.6667], ["O", "1a", 0.6745, 0.1895, 0.3095], ["F", "1a", 0.1082, 0.4865, 0.9605], ["F", "1a", 0.534, 0.8706, 0.0252]], "relaxed_in": "r²SCAN", "starting_structure": "a calculated one from the Alexandria database"}, "ground_state": {"method": "r²SCAN", "program": "dft", "energy_above_hull_meV_per_atom": 19, "magnetic_order": "none"}, "notes_on_the_results": {"notes": ["By Löwdin's projections, O1's p orbital along the axis of Vzz holds 1.46 electrons, and the two across it 1.62 each on average; O2's p orbital along the axis of Vzz holds 1.46 electrons, and the two across it 1.61 each on average; O4's p orbital along the axis of Vzz holds 1.47 electrons, and the two across it 1.62 each on average. These counts move charge from anions to cations, so they compare only between sites with like neighbours, and to about 0.03 electron. In our tests an imbalance of under 0.2 electron followed the gradient poorly.", "Where the asymmetry is near 1, Vzz's sign and axis say little."]}, "run_times": {"this_property": ["r²SCAN single point with electric field gradients (8 atoms, 320 k-points): 16 s on 16 vCPUs (Intel Xeon).", "r²SCAN single point (8 atoms, 320 k-points): 20 s on 16 vCPUs (Intel Xeon).", "Together these used 9.6 vCPU-minutes."]}}